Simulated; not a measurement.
{"formula": "ScPO4", "space_group": "I4_1/amd", "property": "the optical frequencies, with the atoms that move in each", "method": {"name": "lattice dynamics at Γ, starting from the crystal as relaxed in rev-vdW-DF2", "program": "VASP 6.6.1", "run_in": "rev-vdW-DF2", "as_run": ["VASP calculated the vibrations at Γ from displacements in rev-vdW-DF2, for the relaxed crystal."], "in_general": "The harmonic frequencies at the zone centre of the primitive cell are calculated in the ground state's own method and magnetic order, for a metal or an insulator. They leave out the longitudinal shift, anharmonicity and the rest of the zone, so they can't show that a crystal is stable. Against 15 or more crystals' measurements, r²SCAN's and HSE06's highest frequency was typically 2 or 3% off, more if soft. Our DFT code gives the force constants, or VASP the forces on displaced atoms, from which our own scripts take them. The scripts impose the crystal's symmetry and the acoustic sum rule, and find the modes."}, "notes": ["VASP calculated the vibrations at Γ from displacements in rev-vdW-DF2, for the relaxed crystal."], "values": {"lowest_optical_vibration_at_Γ_in_cm⁻¹": 113, "highest_vibration_at_Γ_without_the_longitudinal_shift_in_cm⁻¹": 1046}, "structure": {"origin_choice": 2, "cell": {"a": 6.601, "c": 5.817}, "sites": [["Sc", "4a", 0, 0.75, 0.125], ["P", "4b", 0, 0.25, 0.375], ["O", "16h", 0, 0.0692, 0.2054]], "relaxed_in": "rev-vdW-DF2", "starting_structure": "a measured one from the Crystallography Open Database"}, "notes_on_the_results": {"notes": ["Optical vibrations at Γ in cm⁻¹, each with the element that has the largest share of its kinetic energy: 113 (100% O), 176 (×2, 88% O), 224 (×2, 52% Sc), 236 (87% Sc), 250 (100% O), 269 (×2, 63% Sc), 302 (100% O), 317 (59% Sc), 323 (×2, 47% O), 338 (63% O), 345 (×2, 96% O), 411 (100% O), 454 (100% O), 477 (×2, 69% O), 543 (100% O), 561 (×2, 75% O), 620 (58% O), 639 (69% O), 952 (×2, 59% O), 962 (100% O), 984 (100% O), 997 (×2, 60% O), 1036 (56% O), 1046 (63% O). In a polar crystal these are the transverse frequencies.", "Each element's frequency in cm⁻¹, if one of its atoms moved in every primitive cell, all in step, with the other atoms held, as a root mean square over sites and directions: Sc 274, P 706 and O 583. The root mean square of all the frequencies at Γ, with the three acoustic ones as zero, is 568 cm⁻¹."]}, "run_times": {"this_calculation": ["VASP, rev-vdW-DF2 forces in one displaced cell for Γ phonons, 8 runs (12 atoms, 72 k-points): 66 s to 7.6 min each on 16 vCPUs, summing to 18 min."]}}